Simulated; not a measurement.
{"fragment": "CH2C(C)C(C)CHCHC", "formula": "C8H4", "face": "Ru(0001)", "about": "Part of a network of reactions for the thermal atomic layer deposition of Ru on itself. The slab was cut from the crystal at rev-vdW-DF2's lattice (a = 2.711, c = 4.276 Å), and is 6.4 Å thick, with its lowest 50% of atoms held. In rev-vdW-DF2's tests of this slab with Cl, CO and an adatom, a finer k-mesh than the energies' moved an energy of adsorption by up to 0.01 eV (0.5%), a wider cell (where the site was the same) by 0.01 eV (0.6%), and more held layers by 0.07 eV (3.3%), where the percentages are of those energies' mean size.", "method": "Plane-wave PAW DFT. rev-vdW-DF2 made the structures and vibrations, from starts that learned potentials proposed, and r²SCAN+rVV10, optB88-vdW and RPBE are single points on those structures. optB88-vdW is close kin to rev-vdW-DF2, so their agreement shows little, and RPBE has no dispersion, so it binds large fragments too weakly. A star marks what is adsorbed. Each fragment is alone in its cell on a clean face, where a film that grows is crowded and rough. Energies are electronic, with no zero-point energy unless they say so. The slab is Ru64, with its lowest 32 atoms held, in a cell of 1.02 nm² by 25 Å, with a dipole correction. Its k-mesh is 2×2 shifted for structures and 3×3 shifted for energies, which are extrapolated from a Gaussian smearing of 0.2 eV. Each energy had a search for lower electronic states. rev-vdW-DF2's also tested for a magnet, and the other methods have spin only where it found one. Free molecules and solids were relaxed in rev-vdW-DF2 too, in cells and meshes of their own, and each method has one cutoff for them and the slab. Atoms count as bonded within 1.22 times the sum of their covalent radii plus 0.1 Å, and hollows of different stacking aren't told apart. Wavenumbers are with the slab held still, so by the reduced mass the stretch of a bond to one of its atoms is too low, by up to about half where that atom is much the lighter.", "search": "The learned potential PET-MAD relaxed 112 starts, which were made by docking it at random sites. It then tried 96 changes to the lowest. Another learned potential relaxed 144 more starts. DFT relaxed 4 of the proposed structures.", "known_errors": ["Against 9 binding energies of H, O and small molecules on Ru, Rh and Ir, derived from measurements, the mean absolute error was 0.33 eV (29% of the mean size) in rev-vdW-DF2, 0.49 (43%) in r²SCAN+rVV10, 0.33 (29%) in optB88-vdW and 0.29 (25%) in RPBE. In rev-vdW-DF2, all of them were too strong. RPBE's error is mostly that of NH₃ and two alkanes, which it binds too weakly or not at all. In rev-vdW-DF2, 7 differences between them of over 0.2 eV (0.61 on average) were 25% off, and 100% had the right sign. So rev-vdW-DF2 missed our pass mark (0.2 eV and 25%, with differences under 50% off and 85% right in sign). Trends between faces are barely tested. No measured case had a halogen, a precursor or a large ligand, or was on Mo or a compound.", "A random 75 early fragments were searched again, about three times as hard and from another seed. In rev-vdW-DF2 that found a state over 0.1 eV lower (3% of a mean formation energy) in 6 of them, by at most 0.8 eV. The larger ones among them had had about 50 to 65 starts on PET-MAD, where later ones have 112."], "first_starts_that_became_something_else_on_PET-MAD": {"cyclo[C(C)C(CH2)CCCHCH]*": 7, "CH2C(C)CCCHCHC*": 3, "cyclo[CCH(C(C)(C(C)(CH2)))CH]*": 3, "cyclo[C(C(C)(CHCHC))CCH2]*": 2, "others": 11}, "formation_energy_eV": {"reaction": "8 CH4(g) → CH2C(C)C(C)CHCHC* + 14 H2(g)", "rev-vdW-DF2": 7.47, "r²SCAN+rVV10": 8.4, "optB88-vdW": 7.7, "RPBE": 10.24, "range": "2.77 eV, 33% of their mean size (0.93 eV without RPBE)", "signs": "agree"}, "in_rev-vdW-DF2": {"bonded": "C to 3 Ru (×3); C to 1 Ru (×3)", "bonds_to_the_slab_Å": {"C1–Ru(s)": [1.99, 2.02, 2.06], "C6–Ru(s)": [2.25], "C7–Ru(s)": [1.99, 2.01, 2.1], "C8–Ru(s)": [2.21], "C9–Ru(s)": [1.99, 2.0, 2.12], "C10–Ru(s)": [2.29]}, "own_bonds_Å": {"C1–C2": 1.45, "C2–C4": 1.36, "C4–C6": 1.47, "C6–C7": 1.45, "C6–C8": 1.49, "C8–C9": 1.45, "C8–C10": 1.42}, "bader_charge_e": -1.5, "bader_charges_e": {"C1": -0.5, "C2": -0.0, "C4": -0.01, "C6": -0.06, "C7": -0.47, "C8": -0.04, "C9": -0.49, "C10": -0.13}, "work_function_eV": {"clean": 5.3, "with_it": 4.62}, "d_band_centre_of_the_bonded_atoms_when_clean_eV": -1.46, "largest_move_of_a_slab_atom_Å": 0.19, "wavenumbers_cm-1": "141 182 242 256 319 347 375 397 430 454 503 520 586 591 601 630 695 722 756 852 883 898 983 1060 1086 1120 1195 1252 1289 1341 1425 1505 3025 3051 3070 3114", "poses_and_their_eV_above_it_on_the_structures_mesh": [["C to 3 Ru (×3); C to 1 Ru (×3)", 0.0], ["C to 3 Ru (×3); C to 1 Ru (×3)", 0.03], ["C to 3 Ru (×3); C to 1 Ru (×5)", 0.12], ["C to 3 Ru (×3); C to 1 Ru (×2)", 0.13]], "structure_Å": "C1 0.00 0.00 1.29; C2 -0.15 -0.12 2.72; H3 0.58 0.35 3.39; C4 -1.23 -0.81 3.17; H5 -1.48 -0.88 4.24; C6 -2.04 -1.53 2.18; C7 -1.50 -2.56 1.33; C8 -3.53 -1.51 2.14; C9 -4.12 -2.54 1.30; C10 -4.32 -0.35 2.39; H11 -5.38 -0.48 2.65; H12 -3.84 0.54 2.79; Ru(s) 1.35 -0.89 0.07; Ru(s) -0.09 1.57 0.07; Ru(s) -1.47 -0.86 0.11; Ru(s) -2.80 -3.31 0.02; Ru(s) -0.06 -3.27 0.12; Ru(s) -4.16 -0.76 0.15; Ru(s) -5.56 -3.24 0.10"}, "run_times": ["a search for a fragment's poses with the learned potential PET-MAD (76 atoms): 665 s on 16 vCPUs (AMD EPYC).", "relaxations with a learned potential, and not DFT (76 atoms): 12 s on one shared H100.", "rev-vdW-DF2 relaxation of a slab, 5 runs (64 to 76 atoms): 29 to 184 s each on 16 vCPUs (AMD EPYC).", "rev-vdW-DF2 single point on a slab, with a search for lower electronic states, 3 runs (64 to 76 atoms): 18 to 341 s each on 16 vCPUs (AMD EPYC).", "r²SCAN+rVV10 single point on a slab, with a search for lower electronic states, 2 runs (64 to 76 atoms): 115 to 263 s each on 16 vCPUs (AMD EPYC).", "optB88-vdW single point on a slab, with a search for lower electronic states, 2 runs (64 to 76 atoms): 35 to 90 s each on 16 vCPUs (AMD EPYC).", "RPBE single point on a slab, with a search for lower electronic states, 2 runs (64 to 76 atoms): 31 to 58 s each on 16 vCPUs (AMD EPYC).", "rev-vdW-DF2 force constants of an adsorbate by finite differences in the DFT code, 2 runs (76 atoms): 756 to 834 s each on 16 vCPUs (AMD EPYC)."]}